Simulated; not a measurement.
{"formula": "Cs2NiH6", "space_group": "Fm-3m", "property": "relaxed structure and formation energy", "method": {"name": "r²SCAN", "program": "dft", "known_error": "On compounds other than oxides and halides in our tests, it missed measured formation enthalpies by 0.06 eV per atom and volumes by 1.6% on average. Its competing phases and elements may have used any of our builds. Put on one zero, their energies agreed within 0.13 meV per atom in nine of ten, but about one magnetic run in fifty ended in another state."}, "notes": ["A learned potential took the relaxation's first steps, and DFT finished it. No distortion of lower symmetry was looked for, except any that an order of spins or orbitals brings, so the crystal may be unstable against one.", "In our tests the cohesive energies of 22 transition metals missed by 0.4 eV per atom on average, and a compound carries its elements' errors in proportion.", "The formation energy leaves out zero-point energy, which matters with so much hydrogen.", "The formation energy is relative to bcc Cs, ferromagnetic fcc Ni and H₂ molecules.", "Our list of phases has no other structure of this formula, so none was compared.", "The gap in r²SCAN is typically 20 to 30% too narrow, by our tests."], "structure": {"cell": {"a": 8.78}, "sites": [["Cs", "8c", 0.25, 0.25, 0.25], ["Ni", "4a", 0, 0, 0], ["H", "24e", 0.1708, 0, 0]], "relaxed_in": "r²SCAN", "before_relaxation": {"source": "a calculated one from the Alexandria database", "space_group": "Fm-3m", "cell": {"a": 8.838}, "sites": [["Cs", "8c", 0.25, 0.25, 0.25], ["Ni", "4a", 0, 0, 0], ["H", "24e", 0.1717, 0, 0]]}}, "values": {"formation_energy_eV_per_atom": -0.269, "energy_above_hull_meV_per_atom": 0, "cohesive_energy_eV_per_atom": 2.49, "band_gap_eV": 3.75, "gap_is_direct": false, "least_direct_gap_eV": 3.77, "density_g_per_cm3": 3.24, "volume_Å3_per_atom": 18.8, "magnetic_order": "none", "dimensions_of_bonding": 3, "is_polar": false, "nearest_neighbours_Å": {"Ni–H": 1.5, "Cs–H": 3.18}, "neighbours": {"Cs": "12 H at 3.18 Å", "Ni": "6 H at 1.50 Å [NiH₆ octahedron]", "H": "1 Ni at 1.50 Å and 4 Cs at 3.18 Å"}, "shortest_distances_of_other_pairs_Å": {"Cs–Ni": 3.8}, "lowest_mixture_of_other_formulas": [{"formula": "CsNiH3", "space_group": "P6_3/mmc", "share_of_atoms": 0.556, "formation_energy_eV_per_atom": -0.264, "structure_is_by_analogy": true}, {"formula": "CsH", "space_group": "Fm-3m", "share_of_atoms": 0.222, "formation_energy_eV_per_atom": -0.26, "structure_is_from": "the Materials Project"}, {"formula": "H2", "share_of_atoms": 0.222}], "energy_above_that_mixture_meV_per_atom": -65}, "notes_on_the_results": {"notes": ["The hull is built from a list of measured and predicted phases of these elements, in the same method. Most of those were relaxed by a learned potential and then loosely by DFT, which in a few left the potential's cell as it was. Where a further search of such a phase's structure and magnetic order ended lower and lowers the hull, that result counts.", "The relaxed crystal is itself among the listed phases, one built by analogy with a form of Cs₂PtH₆.", "No moments survive from a start with parallel spins.", "The band gap is indirect, from Γ to X. The least direct gap lies at X."]}, "run_times": {"relaxation_and_ground_state": ["The learned potential PET-OMat, first guess at the structure, which DFT may not use (9 atoms): 10 s on 4 vCPUs (AMD EPYC).", "r²SCAN single point, 2 runs (9 atoms): 8 s (6×6×6 k-mesh) and 10 s (4×4×4 k-mesh, spin-polarised) on 4 vCPUs (Intel Xeon).", "r²SCAN relaxation (9 atoms, 4×4×4 k-mesh, 5 steps): 8 s on 4 vCPUs (Intel Xeon).", "r²SCAN single point with band energies, 3 runs (9 atoms, 4×4×4 k-mesh): from 6 s (bands at 18 k-points) to 9 s (bands at 32 k-points) on 4 vCPUs (Intel Xeon), summing to 21 s.", "Together these used 3.8 vCPU-minutes."]}}